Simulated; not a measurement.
{"formula": "InVO4", "space_group": "Cmcm", "property": "the thermal expansion, the Grüneisen parameter, and the volume and bulk modulus when warm", "method": {"name": "quasi-harmonic phonons, starting from the crystal as relaxed in r²SCAN", "program": "The DFT code; the learned potential PET-OMAD; the learned potential PET-MAD; the learned potential PET-OMat", "settings": {"functional": "PBEsol", "axes": false}, "run_in": "PBEsol", "by_quantity": ["bulk modulus: PBEsol, Reuss's bound at 300 K, on the crystal relaxed again in that", "Grüneisen parameter: PBEsol, quasi-harmonic to first order, at 300 K, on the crystal relaxed again in that", "heat capacity: PBEsol, quasi-harmonic to first order, at constant pressure, with the electrons' part, if any, at 300 K, on the crystal relaxed again in that", "linear thermal expansion: PBEsol, quasi-harmonic to first order, at 300 K, on the crystal relaxed again in that; a mean over directions", "mean linear thermal expansion: PBEsol, quasi-harmonic to first order, on the crystal relaxed again in that; a mean over directions"], "in_general": "Phonons at a few wavevectors are calculated with the crystal pulled and pushed, after relaxing it in the chosen functional. Grüneisen's relation gives the expansion, at the volume of 0 K. Further anharmonicity and magnetic disorder are left out. For 50 simple crystals at 300 K, PBEsol and r²SCAN were typically 5–10% off measurement, and one time in ten a quarter off (Adachi, 2009; Corruccini and Gniewek, 1961; others). The DFT code gives the forces and stresses. Our own scripts take the compliance and the phonons by finite differences, and sum over the modes. Learned potentials, on structures that they relaxed, usually guide the choice of wavevectors and swelling.", "caveats": ["Learned potentials only chose its wavevectors and screened its stability.", "This first-order formula was chosen here over the full quasi-harmonic one because it matched measured expansions better, and this crystal may have been among those compared."]}, "caution": "Some of these results are doubtful; see the notes after them.", "structure": {"cell": {"a": 5.745, "b": 8.523, "c": 6.645}, "sites": [["In", "4a", 0, 0, 0], ["V", "4c", 0, 0.3599, 0.25], ["O", "8f", 0, 0.248, 0.0458], ["O", "8g", 0.2431, 0.9752, 0.25]], "relaxed_in": "r²SCAN", "starting_structure": "a measured one from the Crystallography Open Database"}, "values": {"mean_linear_thermal_expansion_at_300_K_by_PBEsol_in_10⁻⁶/K": 4.9, "mean_linear_thermal_expansion_from_300_to_1000_K_by_PBEsol_in_10⁻⁶/K": 6.2, "mean_Grüneisen_parameter_at_300_K_by_PBEsol": 0.49, "thermal_pressure_coefficient_at_300_K_by_PBEsol_in_MPa/K": 1.1, "Reuss_bulk_modulus_at_300_K_by_PBEsol_in_GPa": "75.1 (and 75.8 at 0 K without vibrations)", "heat_capacity_at_constant_pressure_at_300_K_by_PBEsol_in_J/(K·mol_of_atoms)": 18.6, "volume_at_300_K_with_vibrations_by_PBEsol_in_Å³_per_atom": "13.68 (and 13.57 without them)", "mean_linear_thermal_expansion_at_300_K_in_the_full_quasi-harmonic_approximation_by_PBEsol_in_10⁻⁶/K": 4.9, "share_of_the_positive_part_of_the_expansion_at_300_K_that_modes_with_a_negative_Grüneisen_parameter_cancel_by_PBEsol_in_%": 12}, "notes_on_the_results": {"notes": ["Thermal expansion, quasi-harmonic to first order, in the DFT code with PBEsol, after relaxing the crystal again in that method, to 13.57 Å³ per atom. The calculation is without spin, as the crystal had no moments in r²SCAN. The phonons are frozen waves at 2 special wavevectors, in supercells of up to 48 atoms, with the crystal pulled and pushed by up to 0.8%. As a check, a set that samples the zone more coarsely (one special wavevector, in a supercell of 24 atoms) gives a mean coefficient of 5.0 × 10⁻⁶/K and a mean Grüneisen parameter of 0.50. Both sets were chosen by the learned potentials PET-OMAD and PET-MAD, which give 5.5 and 4.8 × 10⁻⁶/K for the mean coefficient, on structures that the potentials relaxed and DFT didn't.", "At 300 K the mean linear coefficient is 4.9 × 10⁻⁶/K. The mean coefficient is 1.2 at 100 K, 3.6 at 200 K, 5.6 at 400 K, 6.0 at 500 K, 6.4 at 700 K, 6.6 at 1000 K and 6.7 at 1300 K, and averages 6.2 from 300 to 1000 K. The modes and the stiffness are kept as at 0 K, so a real crystal's coefficient usually rises further when hot.", "At 300 K the coefficient is the mean Grüneisen parameter, 0.49, times the heat capacity, 2.26 J/(K cm³), over three times the bulk modulus, 75.2 GPa by Reuss's bound, all at the volume that zero-point motion gives at 0 K. The first two multiply to the thermal pressure coefficient, by which the pressure rises at fixed volume: 1.10 MPa/K. The full quasi-harmonic approximation, which lets the crystal soften as it swells and here, as a simplification, takes each frequency as a straight line in the strain, gives 4.9 × 10⁻⁶/K, and in insulators tends to overshoot.", "The lowest third of the modes, at 140 cm⁻¹ on average and with 41% of their kinetic energy on O, have a Grüneisen parameter of 0.15, and add 0.6 × 10⁻⁶/K to the mean coefficient. For the middle third (312 cm⁻¹, 78% on O) those are 0.69 and 2.6, and for the highest (696 cm⁻¹, 81% on O) 0.84 and 1.7. In the coarser set of wavevectors the parameters differ from these by up to 0.04, and the frequencies by up to 2%. Modes with a negative Grüneisen parameter cancel 12% of what the rest adds. In the coarser set that share is 8%.", "Zero-point motion changes the static crystal's volume by +0.64%, and warming to 300 K by a further +0.21%, which makes 13.68 Å³ per atom. That takes the bulk modulus from the static crystal's 75.8 GPa to 75.1. The heat capacity at 300 K is 18.6 J/(K·mol of atoms) at constant volume, and 18.6 at constant pressure.", "The calculated modes' frequencies follow, in cm⁻¹ at the volume of 0 K, with each one's Grüneisen parameter under an even pressure in brackets. At q = (1/2, 0, 1/4), which stands for 50.0% of the zone: 77 (−0.76), 90 (−0.24), 96 (−0.36), 97 (0.30), 125 (0.38), 143 (0.77), 146 (0.61), 149 (0.38), 182 (−0.19), 188 (−0.08), 196 (0.35), 224 (0.74), 227 (0.15), 231 (0.79), 274 (0.69), 287 (1.12), 301 (0.88), 311 (0.99), 322 (0.72), 334 (1.14), 339 (0.20), 349 (0.34), 394 (0.28), 394 (0.46), 413 (0.88), 418 (1.36), 429 (1.30), 460 (1.11), 709 (0.85), 721 (0.80), 751 (0.78), 804 (0.66), 903 (0.27), 905 (0.27), 923 (0.15), 939 (0.17). At q = (0, 1/2, 1/4), which stands for 50.0% of the zone: 54 (−0.37), 67 (−0.24), 93 (−0.37), 95 (0.08), 105 (0.26), 130 (0.52), 152 (0.68), 158 (−0.48), 169 (−0.37), 196 (0.47), 210 (0.46), 222 (0.47), 223 (1.49), 229 (1.04), 235 (−0.31), 256 (1.68), 305 (1.40), 321 (0.37), 343 (1.01), 344 (0.40), 350 (0.45), 360 (0.37), 379 (1.22), 383 (0.32), 398 (0.44), 424 (1.38), 440 (1.15), 469 (1.01), 661 (0.98), 678 (0.94), 776 (0.74), 793 (0.69), 894 (0.22), 906 (0.23), 925 (0.17), 972 (0.12). Here q is in the reciprocal axes of the conventional cell.", "In DFT the crystal is stable at the wavevectors that were calculated, near the volume that zero-point motion gives it, and hasn't been tested elsewhere. It is stable throughout the zone in the learned potentials PET-OMAD, PET-MAD and PET-OMat, on structures that the potentials relaxed and DFT didn't. Left out are defects, melting and other changes of phase, and any anharmonicity beyond the modes' shift with strain."]}, "run_times": {"this_calculation": ["PBEsol single point, 40 runs: from 3 s (12 atoms, 60 k-points) to 41 s (24 atoms, 54 k-points) on 4 vCPUs, summing to 9.6 min.", "PBEsol single point, 40 runs (48 atoms): from 15 s (32 k-points) to 34 s (30 k-points) on 16 vCPUs, summing to 14 min.", "PBEsol relaxation (12 atoms, 60 k-points, 4 steps): 8 s on 4 vCPUs (AMD EPYC).", "The learned potential PET-OMAD, relaxation, and quasi-harmonic phonons in supercells (12-atom unit cell): 81 s on 4 vCPUs (AMD EPYC).", "The learned potential PET-MAD, relaxation, and quasi-harmonic phonons in supercells (12-atom unit cell): 1.8 min on 4 vCPUs (AMD EPYC).", "The learned potential PET-OMat, relaxation, and quasi-harmonic phonons in supercells (12-atom unit cell): 52 s on 4 vCPUs (AMD EPYC).", "Together these used 4.7 vCPU-hours."]}}